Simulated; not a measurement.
{"subject": "A step of wet etching: the Si–N bond of Si(OH)₂–NH in the ring Si(OH)₂NH(SiH₂NH), attacked in water by HF₂⁻, with 3 further water molecules", "context": "The cluster is a free molecule that stands for one site of silicon nitride, with no lattice to hold it. The etchant is met in buffered and dilute HF. Clusters and etchants are crossed systematically, so this needn't be a workable etch, and one step's rate isn't a film's etch rate.", "cluster_smiles": "O[Si:1]1(O)N[SiH2][NH:2]1", "etchant_smiles": "[F-:3].F", "numbered_atoms": "1 is the centre, 2 leaves it, and 3 or an atom like it attacks. Protons on N, O, S and halogens are free to move, so the names are of the starting forms.", "total_charge": -1, "method": {"search": "A learned potential (OrbMol-v2), with a correction for the solvent that we fitted to DFT, searched at random for the complexes, intermediates and saddles, with protons passing directly or by way of the other molecules. It kept only paths on which the named etchant breaks the named bond, though a water may bind the centre too, and which leave the cluster's other bonds whole. So an attack by another of the molecules, on another bond or on a capping group may be faster. Most of that search ran on a quicker network that we taught to copy the potential, which then refined the lowest. All structures are closed shells, so no path by way of radicals, or of the solid's own electrons and holes, was searched.", "structures_and_vibrations": "B3LYP-D4 in PySCF, in a C-PCM continuum of water with SMD's radii (but at least 2 Å for metals), then converged the lowest candidates, followed each saddle downhill to both its ends by relaxations in short steps, and gave the vibrations, by differences of its forces. Its basis is def2-SVP on H to F, and def2-TZVP on heavier atoms without the main groups' f functions, with diffuse functions on N, chalcogens and halogens. Every structure, vibration and energy here is from DFT or beyond. ", "energies": "Final energies are single points by PySCF, in the def2-TZVPD basis with density fitting, in SMD's continuum of water at 25 °C, with SMD18's radii for Br and I and at least 2 Å for each metal. Elements past Kr have def2's scalar-relativistic core potentials, and there is no other relativity, no spin–orbit coupling and no counterpoise correction. The second continuum is C-PCM, with 1.2 times the van der Waals radii (1.32 Å for H, and at least 2.4 Å for metals) and no surface tensions. The values in a vacuum are on the same structures. There most ions with two or more negative charges don't bind their last electrons, which only the basis holds in. CCSD(T) is a composite estimate of its basis limit in a vacuum, with ωB97M-V's solvation energy added: Hartree–Fock in quadruple zeta, MP2's correlation extrapolated from triple and quadruple zeta (both by PySCF), and Psi4's DLPNO-CCSD(T) less its local MP2 in triple zeta, with its normal cut-offs, but for a tight one on pairs and looser ones on triples. The bases are jun-cc-pV(n+d)Z for H, B to F and Al to Cl, cc-pwCVnZ for the d block, and aug-cc-pwCVnZ less its highest diffuse shell for the heavier p block, with core potentials from Cu on. The d block's outer cores and the heavier p block's d shells are correlated, and other cores are frozen. On 14 small reactions of ours, the local approximation was 0.014 eV (0.6% of their mean size) from canonical CCSD(T) on average, and at most 0.04 eV (3%), and bound every complex a little too weakly.", "charges_and_bond_orders": "Charges, Wiberg's bond orders (both in intrinsic atomic orbitals) and frontier levels are ωB97M-V's in SMD. Atoms are numbered by their lines in that point's own structure, and angles are in degrees.", "free_energies": "A free energy adds to each method's energy the zero-point and thermal terms of a rigid rotor and harmonic oscillator, with Grimme's free-rotor entropy for soft modes, at 1 mol/L. Each state is the lowest arrangement that was found for it, with no symmetry number or entropy of conformers, so values are for one bond. Changes of conformer and of hydrogen bonds, the moves of protons away from an intermediate's centre or within the reactants' and products' complexes, and a metal's uptake of water are all taken to be fast.", "barriers_and_rates": "The barrier is the largest rise in free energy along the path, from the separate reactants, their complex, or any intermediate that is reached before that rise's top. B3LYP-D4, with estimated thermal terms, judges which minima off the path are so reached. But where such a minimum seemed deep enough to raise the barrier, and its way in lay within about 30 kJ/mol of that top, ωB97M-V at 25 °C settles it for all methods. Every method's barrier is along the path that is lowest by ωB97M-V, which needn't be its own lowest. Rates are Eyring's, with no tunnelling or recrossing. The continuum is that of pure water at 25 °C at every temperature, which is a rough stand-in for a hot or concentrated bath, and its own entropy is counted in the energy. Bringing molecules together costs a gas's entropy here, so a barrier from the separate reactants probably grows too fast with temperature, by roughly 15 kJ/mol in 100 K, and these rates give no reliable activation energy."}, "known_errors": "These calculations missed their check against measurements, in every method. On 31 measured rates of molecules in water, ωB97M-V's barriers are 13 kJ/mol (17%) off on average, which is over a hundredfold in rate. It orders 49 of 53 clearly different pairs of molecules' rates rightly, but its differences are about as far off as the measured ones are large. Against 19 etch rates of Si, Ge and their compounds, each taken as one site's barrier, it's 27 kJ/mol (30%) off, and orders only 16 of 21 clear pairs rightly, so it doesn't predict selectivities. Its 22 activation energies are 30 kJ/mol (51%) too low on average. No molecule tested an oxidation, fluoride's attack on Si, or any bond of Si or Ge but Si–O, and nothing tested HfO₂, ZrO₂, a low-k film or any III–V compound but AlN. For Si–N bonds, ωB97M-V's barriers are 38 kJ/mol (40%) too low on average against six etch rates of silicon nitride, and they wrongly make it faster than silica in dilute HF. In our own tests, three new searches in place of the one, with an earlier and less thorough way of following them up, moved 102 barriers by 4 kJ/mol (6%) on average, 13 of them by over 10, and by at most 26. Converging and vibrating the structures again in a triple-zeta basis on every atom moved 21 smaller cases' barriers by 1.2 kJ/mol (1.4%) on average, and by at most 4. The forces leave out the grid's response. Adding it, on a finer grid, moved 34 structures' free energies by 0.3 kJ/mol on average (0.4% of a typical barrier), and by at most 3.", "separate_reactants": {"about": "The zero of every level is the cluster alone at 1 mol/L, and the etchant together with its waters at 1 mol/L, each in the continuum. The etchant's waters are arranged as in a further search, for forms with fewer hydrogen bonds, whose softer vibrations lower the free energy. ", "cluster": {"centre": "Si2", "centre's_charge": 1.85, "centre's_neighbours": [{"atoms": "Si2–N6", "group": "NH(Si), which leaves", "length_ang": 1.721, "bond_order": 0.76, "charge": -1.22, "hydrogen_bonds_accepted": 0}, {"atoms": "Si2–O1", "group": "OH", "length_ang": 1.648, "bond_order": 0.75, "charge": -0.91, "hydrogen_bonds_accepted": 0, "angle_from_the_leaving_atom": 118}, {"atoms": "Si2–O3", "group": "OH", "length_ang": 1.643, "bond_order": 0.74, "charge": -0.91, "hydrogen_bonds_accepted": 0, "angle_from_the_leaving_atom": 116}, {"atoms": "Si2–N4", "group": "NH(Si)", "length_ang": 1.721, "bond_order": 0.76, "charge": -1.22, "hydrogen_bonds_accepted": 0, "angle_from_the_leaving_atom": 87}], "highest_filled_eV": -9.47, "lowest_empty_eV": 0.743}, "etchant_with_its_waters": {"molecules": "HF₂⁻ + 3 H₂O", "highest_filled_eV": -11.33, "imaginary_modes_counted_as_real_per_cm": ["52i"]}}, "mechanism": "associative: the centre takes a new group, and the bond breaks afterwards", "lowest_path_found": [{"point": "the reactants' complex", "molecules": "Si₂H₇N₂O₂⁺ + 2 F⁻ + 3 H₂O", "free_energy_at_25_C_kJ_per_mol": {"ωB97M-V": 30.7, "PBE0-D3(BJ)": 25.4, "r²SCAN-D4": 14.0, "LC-ωPBE-D3(BJ)": 32.2, "CCSD(T)": 41.5, "ωB97M-V in C-PCM": 37.0}, "energy_without_thermal_terms_by_ωB97M-V_kJ_per_mol": -58.0, "centre": "Si2", "centre's_charge": 1.86, "centre's_neighbours": [{"atoms": "Si2–N6", "group": "NH₂(Si), which leaves", "length_ang": 1.861, "bond_order": 0.51, "charge": -0.98, "hydrogen_bonds_accepted": 0}, {"atoms": "Si2–O1", "group": "OH", "length_ang": 1.61, "bond_order": 0.83, "charge": -0.94, "hydrogen_bonds_accepted": 0, "angle_from_the_leaving_atom": 108}, {"atoms": "Si2–O3", "group": "OH", "length_ang": 1.601, "bond_order": 0.87, "charge": -0.95, "hydrogen_bonds_accepted": 0, "angle_from_the_leaving_atom": 112}, {"atoms": "Si2–N4", "group": "NH(Si)", "length_ang": 1.714, "bond_order": 0.78, "charge": -1.19, "hydrogen_bonds_accepted": 0, "angle_from_the_leaving_atom": 86}]}, {"point": "saddle 1", "what": "Between the two ends of its descents, Si2–F8 forms.", "unstable_mode_per_cm": "114i", "that_mode_mostly_changes": ["Si2–F8"], "free_energy_at_25_C_kJ_per_mol": {"ωB97M-V": 49.0, "PBE0-D3(BJ)": 50.4, "r²SCAN-D4": 38.2, "LC-ωPBE-D3(BJ)": 53.9, "CCSD(T)": 59.9, "ωB97M-V in C-PCM": 54.5}, "energy_without_thermal_terms_by_ωB97M-V_kJ_per_mol": -37.6, "centre": "Si2", "centre's_charge": 1.86, "centre's_neighbours": [{"atoms": "Si2–N6", "group": "NH₂(Si), which leaves", "length_ang": 1.833, "bond_order": 0.56, "charge": -0.99, "hydrogen_bonds_accepted": 0}, {"atoms": "Si2–O1", "group": "OH", "length_ang": 1.63, "bond_order": 0.78, "charge": -0.89, "hydrogen_bonds_accepted": 0, "angle_from_the_leaving_atom": 115}, {"atoms": "Si2–O3", "group": "OH", "length_ang": 1.632, "bond_order": 0.78, "charge": -0.9, "hydrogen_bonds_accepted": 0, "angle_from_the_leaving_atom": 115}, {"atoms": "Si2–N4", "group": "NH(Si)", "length_ang": 1.722, "bond_order": 0.77, "charge": -1.19, "hydrogen_bonds_accepted": 0, "angle_from_the_leaving_atom": 86}, {"atoms": "Si2–F8", "group": "F", "length_ang": 2.493, "bond_order": 0.12, "charge": -0.7, "hydrogen_bonds_accepted": 2, "angle_from_the_leaving_atom": 82}]}, {"point": "intermediate 1", "what": "an adduct", "molecules": "Si₂H₇N₂O₂F + F⁻ + 3 H₂O", "free_energy_at_25_C_kJ_per_mol": {"ωB97M-V": -59.7, "PBE0-D3(BJ)": -56.3, "r²SCAN-D4": -66.6, "LC-ωPBE-D3(BJ)": -53.0, "CCSD(T)": -56.5, "ωB97M-V in C-PCM": -56.4}, "energy_without_thermal_terms_by_ωB97M-V_kJ_per_mol": -139.6, "centre": "Si2", "centre's_charge": 1.88, "centre's_neighbours": [{"atoms": "Si2–N6", "group": "NH₂(Si), which leaves", "length_ang": 2.247, "bond_order": 0.27, "charge": -0.99, "hydrogen_bonds_accepted": 0}, {"atoms": "Si2–O1", "group": "OH", "length_ang": 1.674, "bond_order": 0.68, "charge": -0.89, "hydrogen_bonds_accepted": 1, "angle_from_the_leaving_atom": 84}, {"atoms": "Si2–O3", "group": "OH", "length_ang": 1.641, "bond_order": 0.77, "charge": -0.95, "hydrogen_bonds_accepted": 0, "angle_from_the_leaving_atom": 90}, {"atoms": "Si2–N4", "group": "NH(Si)", "length_ang": 1.732, "bond_order": 0.75, "charge": -1.21, "hydrogen_bonds_accepted": 0, "angle_from_the_leaving_atom": 76}, {"atoms": "Si2–F7", "group": "F", "length_ang": 1.669, "bond_order": 0.54, "charge": -0.63, "hydrogen_bonds_accepted": 0, "angle_from_the_leaving_atom": 173}], "imaginary_modes_counted_as_real_per_cm": ["13i"]}, {"point": "saddle 2", "what": "Between the two ends of its descents, Si2–N6 breaks.", "unstable_mode_per_cm": "111i", "that_mode_mostly_changes": ["Si2–N6"], "free_energy_at_25_C_kJ_per_mol": {"ωB97M-V": -44.0, "PBE0-D3(BJ)": -41.1, "r²SCAN-D4": -52.1, "LC-ωPBE-D3(BJ)": -37.1, "CCSD(T)": -38.9, "ωB97M-V in C-PCM": -45.7}, "energy_without_thermal_terms_by_ωB97M-V_kJ_per_mol": -129.0, "centre": "Si2", "centre's_charge": 1.88, "centre's_neighbours": [{"atoms": "Si2–N6", "group": "NH₂(Si), which leaves", "length_ang": 2.321, "bond_order": 0.23, "charge": -1.0, "hydrogen_bonds_accepted": 0}, {"atoms": "Si2–O1", "group": "OH", "length_ang": 1.662, "bond_order": 0.71, "charge": -0.92, "hydrogen_bonds_accepted": 0, "angle_from_the_leaving_atom": 84}, {"atoms": "Si2–O3", "group": "OH", "length_ang": 1.644, "bond_order": 0.74, "charge": -0.92, "hydrogen_bonds_accepted": 1, "angle_from_the_leaving_atom": 89}, {"atoms": "Si2–N4", "group": "NH(Si)", "length_ang": 1.727, "bond_order": 0.75, "charge": -1.21, "hydrogen_bonds_accepted": 0, "angle_from_the_leaving_atom": 75}, {"atoms": "Si2–F7", "group": "F", "length_ang": 1.664, "bond_order": 0.55, "charge": -0.63, "hydrogen_bonds_accepted": 0, "angle_from_the_leaving_atom": 173}]}, {"point": "the products' complex", "molecules": "Si₂H₇N₂O₂F + F⁻ + 3 H₂O", "free_energy_at_25_C_kJ_per_mol": {"ωB97M-V": -99.5, "PBE0-D3(BJ)": -98.2, "r²SCAN-D4": -112.2, "LC-ωPBE-D3(BJ)": -92.0, "CCSD(T)": -97.8, "ωB97M-V in C-PCM": -97.8}, "energy_without_thermal_terms_by_ωB97M-V_kJ_per_mol": -178.4, "centre": "Si2", "centre's_charge": 1.95, "centre's_neighbours": [{"atoms": "Si2–N6", "group": "NH₂(Si), which leaves", "length_ang": 3.883, "bond_order": 0, "charge": -1.02, "hydrogen_bonds_accepted": 1}, {"atoms": "Si2–O1", "group": "OH", "length_ang": 1.629, "bond_order": 0.77, "charge": -0.94, "hydrogen_bonds_accepted": 0}, {"atoms": "Si2–O3", "group": "OH", "length_ang": 1.625, "bond_order": 0.79, "charge": -0.95, "hydrogen_bonds_accepted": 0}, {"atoms": "Si2–N4", "group": "NH(Si)", "length_ang": 1.705, "bond_order": 0.77, "charge": -1.21, "hydrogen_bonds_accepted": 0}, {"atoms": "Si2–F7", "group": "F", "length_ang": 1.616, "bond_order": 0.61, "charge": -0.59, "hydrogen_bonds_accepted": 0}]}], "barrier": {"at_25_C_kJ_per_mol": {"ωB97M-V": 49.0, "PBE0-D3(BJ)": 50.4, "r²SCAN-D4": 38.2, "LC-ωPBE-D3(BJ)": 53.9, "CCSD(T)": 59.9, "ωB97M-V in C-PCM": 54.5}, "range_over_the_methods_kJ_per_mol": 21.7, "that_range_as_percent_of_ωB97M-V's_barrier": 44, "by_ωB97M-V_it_runs": "from the separate reactants to saddle 1", "its_parts_by_ωB97M-V_kJ_per_mol": {"energy_in_a_vacuum": -23.8, "the_continuum": -13.8, "zero_point_energy": 21.8, "thermal_enthalpy": -8.4, "minus_T_times_entropy": 73.2}, "the_same_rise_by_the_structures'_B3LYP-D4_kJ_per_mol": 47.3}, "rates": [{"celsius": 25, "barrier_by_ωB97M-V_kJ_per_mol": 49.0, "log10_of_the_rate_per_second_with_1_mol_per_L_of_etchant": {"ωB97M-V": 4.2, "PBE0-D3(BJ)": 4.0, "r²SCAN-D4": 6.1, "LC-ωPBE-D3(BJ)": 3.4, "CCSD(T)": 2.3, "ωB97M-V in C-PCM": 3.2}, "log10_of_the_dilute_rate_constant_from_the_separate_reactants_by_ωB97M-V_L_per_mol_s": 4.2}, {"celsius": 80, "barrier_by_ωB97M-V_kJ_per_mol": 61.7, "log10_of_the_rate_per_second_with_1_mol_per_L_of_etchant": {"ωB97M-V": 3.7, "PBE0-D3(BJ)": 3.5, "r²SCAN-D4": 5.3, "LC-ωPBE-D3(BJ)": 3.0, "CCSD(T)": 2.1, "ωB97M-V in C-PCM": 2.9}}], "another_path": {"mechanism": "direct: no adduct of the new group was found to lie on the path", "points": ["the reactants' complex", {"point": "saddle 3", "what": "Between the two ends of its descents, Si2–F8 forms and Si2–N6 breaks.", "unstable_mode_per_cm": "54i", "that_mode_mostly_changes": ["Si2–F8"], "free_energy_at_25_C_kJ_per_mol": {"ωB97M-V": 55.7, "PBE0-D3(BJ)": 51.4, "r²SCAN-D4": 40.4, "LC-ωPBE-D3(BJ)": 57.3, "CCSD(T)": 67.4, "ωB97M-V in C-PCM": 59.4}, "energy_without_thermal_terms_by_ωB97M-V_kJ_per_mol": -27.3, "centre": "Si2", "centre's_charge": 1.85, "centre's_neighbours": [{"atoms": "Si2–N6", "group": "NH₂(Si), which leaves", "length_ang": 1.889, "bond_order": 0.49, "charge": -0.96, "hydrogen_bonds_accepted": 0}, {"atoms": "Si2–O1", "group": "OH", "length_ang": 1.594, "bond_order": 0.89, "charge": -0.96, "hydrogen_bonds_accepted": 0, "angle_from_the_leaving_atom": 108}, {"atoms": "Si2–O3", "group": "OH", "length_ang": 1.618, "bond_order": 0.81, "charge": -0.93, "hydrogen_bonds_accepted": 0, "angle_from_the_leaving_atom": 103}, {"atoms": "Si2–N4", "group": "NH(Si)", "length_ang": 1.716, "bond_order": 0.77, "charge": -1.2, "hydrogen_bonds_accepted": 0, "angle_from_the_leaving_atom": 85}, {"atoms": "Si2–F8", "group": "F", "length_ang": 2.927, "bond_order": 0.06, "charge": -0.68, "hydrogen_bonds_accepted": 3, "angle_from_the_leaving_atom": 162}]}, "the products' complex"], "barrier_at_25_C_kJ_per_mol": {"ωB97M-V": 55.7, "PBE0-D3(BJ)": 51.4, "r²SCAN-D4": 40.4, "LC-ωPBE-D3(BJ)": 57.3, "CCSD(T)": 67.4, "ωB97M-V in C-PCM": 59.4}}, "net_reaction": {"about": "That bond's reaction with the neutral reagent, between separate molecules in the continuum with no explicit water, each at 1 mol/L but for water, which is pure. Against eight measured equilibria, ωB97M-V's net reactions are 28 kJ/mol (109%) too favourable for the four in which HF replaces a borate's OH, and 6 (47%) off on average for the rest. Against the NBS tables (Wagman et al., J. Phys. Chem. Ref. Data 11, Suppl. 2, 1982), ωB97M-V in SMD hydrates a lone HF 14 kJ/mol (43%) too weakly, and a water 4 kJ/mol (16%) too strongly, which by itself makes the side with HF too high.", "smiles": "F + O[Si]1(O)N[SiH2]N1 >> N[SiH2]N[Si](O)(O)F", "free_energy_at_25_C_kJ_per_mol": {"ωB97M-V": -127.4, "PBE0-D3(BJ)": -125.9, "r²SCAN-D4": -137.2, "LC-ωPBE-D3(BJ)": -123.4, "CCSD(T)": -127.2, "ωB97M-V in C-PCM": -127.4}, "energy_without_thermal_terms_by_ωB97M-V_kJ_per_mol": -175.3}, "other_saddles_or_held_points": {"about": "These are the structures' own B3LYP-D4 energies, with no thermal terms, above the reactants' complex. None is on the paths above.", "list": [{"between": ["the reactants' complex", "an adduct"], "is_a_saddle": true, "energy_kJ_per_mol": 29.9, "changing_bonds_ang": ["Si–F 2.53"]}]}, "starts_in_the_search": 8278, "series": ["Si(OH)₂ in a ring of NH and SiH₂, in which what changes is the ring's size", "Si(OH)₂–NH in the ring Si(OH)₂NH(SiH₂NH) with each etchant"], "structures_ang": {"the separate cluster": ["O -1.851 0.786 0.916", "Si -0.791 0.065 -0.119", "O -1.763 -0.429 -1.348", "N 0.613 0.949 -0.576", "Si 1.703 -0.252 0.051", "N 0.274 -1.128 0.515", "H -1.491 1.160 1.735", "H -2.710 -0.231 -1.303", "H 0.756 1.840 -1.038", "H 2.563 -0.924 -0.955", "H 2.570 0.195 1.168", "H 0.127 -2.030 0.954"], "the reactants' complex": ["O -1.185 0.983 -0.320", "Si 0.404 1.222 -0.432", "O 1.092 0.739 -1.794", "N 0.952 2.730 0.169", "Si 1.701 2.167 1.610", "N 1.219 0.481 1.068", "F -2.003 -1.329 0.184", "F 0.291 -1.250 -2.960", "O -0.739 -0.997 2.478", "O 0.306 -2.570 -0.607", "O -2.346 -1.508 -2.539", "H -1.556 0.049 -0.154", "H 0.739 -0.094 -2.315", "H 0.841 3.672 -0.196", "H 3.168 2.280 1.698", "H 1.046 2.493 2.890", "H 0.550 -0.041 1.691", "H -1.280 -0.447 3.065", "H -1.307 -1.165 1.682", "H -1.391 -1.401 -2.770", "H -0.533 -2.198 -0.258", "H 0.371 -2.165 -1.503", "H 1.998 -0.161 0.873", "H -2.338 -1.490 -1.558"], "saddle 1": ["O 2.091 -0.707 -1.312", "Si 1.761 0.210 -0.006", "O 2.324 -0.311 1.435", "N 2.299 1.821 -0.287", "Si 0.776 2.601 -0.168", "N 0.076 0.928 0.040", "F -1.544 0.251 -1.857", "F 0.523 -1.895 0.493", "O -1.383 -0.942 1.948", "O -3.332 -0.092 0.092", "O -0.955 -2.337 -1.682", "H 1.770 -1.621 -1.228", "H 1.948 -1.189 1.639", "H 3.231 2.192 -0.447", "H 0.244 3.241 -1.386", "H 0.520 3.428 1.028", "H -0.455 0.737 0.902", "H -0.663 -1.413 1.441", "H -1.572 -1.491 2.723", "H -1.213 -1.396 -1.843", "H -2.731 0.052 -0.680", "H -2.727 -0.424 0.790", "H -0.575 0.627 -0.774", "H -0.413 -2.268 -0.860"], "intermediate 1": ["O 0.575 0.912 2.225", "Si -0.025 -0.572 1.737", "O -1.505 -0.541 1.027", "N 1.078 -1.877 1.452", "Si 1.845 -1.563 -0.044", "N 0.932 -0.068 -0.232", "F -0.560 -1.065 3.240", "F -1.622 -0.019 -1.498", "O -1.130 -2.152 -2.931", "O 0.306 3.217 0.619", "O -1.318 2.553 -1.562", "H 0.405 1.122 3.156", "H -1.575 -0.335 0.054", "H 1.191 -2.658 2.093", "H 1.556 -2.529 -1.131", "H 3.304 -1.316 0.017", "H 1.451 0.812 -0.226", "H 0.219 -0.020 -0.972", "H -1.303 -1.339 -2.384", "H -0.251 -2.452 -2.657", "H 0.377 2.414 1.176", "H -0.278 2.958 -0.130", "H -2.197 2.950 -1.467", "H -1.476 1.568 -1.561"], "saddle 2": ["O 0.471 -1.444 2.809", "Si -0.060 -1.155 1.261", "O -1.167 0.051 1.112", "N 0.961 -1.565 -0.070", "Si 2.256 -0.446 -0.111", "N 1.608 0.458 1.244", "F -1.135 -2.420 1.143", "F -0.372 2.391 0.684", "O 0.082 2.422 -1.842", "O -3.103 -0.313 -0.773", "O -1.217 0.153 -2.828", "H 0.026 -2.185 3.248", "H -0.860 1.008 0.963", "H 0.773 -2.358 -0.679", "H 2.355 0.357 -1.353", "H 3.591 -1.006 0.209", "H 2.163 0.516 2.099", "H 1.164 1.369 1.061", "H -0.076 2.428 -0.850", "H 1.037 2.290 -1.942", "H -3.407 -1.231 -0.721", "H -2.448 -0.220 -0.037", "H -1.896 -0.046 -2.147", "H -0.747 0.946 -2.480"], "the products' complex": ["O 2.138 -0.879 0.782", "Si 0.738 -1.689 0.981", "O 0.100 -2.291 -0.386", "N -0.364 -0.729 1.860", "Si -0.172 0.834 2.579", "N -0.101 2.083 1.368", "F 1.141 -3.004 1.829", "F -0.316 -0.380 -2.031", "O -2.477 0.591 -0.848", "O -0.130 -0.876 -4.602", "O 1.479 1.170 -0.809", "H 2.066 -0.095 0.166", "H -0.109 -1.600 -1.087", "H -1.308 -1.112 1.938", "H 1.106 0.941 3.320", "H -1.320 0.983 3.509", "H 0.292 2.974 1.678", "H -2.493 0.145 0.012", "H 0.936 1.583 -0.087", "H -1.669 0.233 -1.293", "H -0.179 -0.692 -3.628", "H 0.791 -1.133 -4.758", "H -0.969 2.271 0.862", "H 0.820 0.673 -1.355"], "saddle 3": ["O 0.696 0.782 -1.701", "Si -0.479 0.065 -0.898", "O -0.353 -1.539 -0.734", "N -1.301 0.977 0.302", "Si -2.794 1.216 -0.494", "N -2.070 0.269 -1.896", "F 2.663 -0.337 -2.494", "F 1.405 -0.007 1.340", "O 0.210 1.708 2.842", "O 3.608 -0.595 -0.023", "O 0.529 -2.365 1.623", "H 1.560 0.266 -2.066", "H -0.047 -1.944 0.129", "H -0.960 1.298 1.211", "H -3.977 0.505 0.026", "H -3.131 2.585 -0.929", "H -2.548 -0.608 -2.136", "H -0.107 1.235 3.624", "H 0.728 1.031 2.320", "H 1.259 -2.998 1.553", "H 2.803 -0.357 0.500", "H 3.310 -0.523 -0.964", "H -1.964 0.794 -2.774", "H 0.959 -1.456 1.636"]}, "run_times": ["search by a learned potential (OrbMol-v2) plus a model of solvation (24 atoms): 822 s on 32 vCPUs (AMD EPYC).", "convergence of saddles, with the descents to their ends, by B3LYP-D4 in C-PCM water, in PySCF, 4 runs (24 atoms): 500 to 1,079 s each on 8 vCPUs (AMD EPYC, Intel Xeon).", "relaxation of the lowest candidates by B3LYP-D4 in C-PCM water, in PySCF, 3 runs (24 atoms): 270 to 329 s each on 8 vCPUs (AMD EPYC, Intel Xeon).", "vibrations by B3LYP-D4 in C-PCM water, in PySCF, 7 runs (14 to 24 atoms): 96 to 871 s each on 16 vCPUs (AMD EPYC, Intel Xeon).", "def2-TZVPD single points in PySCF, in four functionals in SMD water, and in ωB97M-V also in C-PCM and a vacuum, 12 runs (2 to 24 atoms): 11 to 847 s each on 4 vCPUs (AMD EPYC, Intel Xeon).", "search by a learned potential (OrbMol-v2) plus a model of solvation, 3 runs (12 to 14 atoms): 87 to 333 s each on 16 vCPUs (AMD EPYC).", "relaxation of the lowest candidates by B3LYP-D4 in C-PCM water, in PySCF, 4 runs (2 to 14 atoms): 12 to 323 s each on 4 vCPUs (AMD EPYC).", "vibrations by B3LYP-D4 in C-PCM water, in PySCF, 3 runs (2 to 12 atoms): 7 to 248 s each on 4 vCPUs (AMD EPYC).", "search by a learned potential (OrbMol-v2) plus a model of solvation (2 atoms): 11 s on 4 vCPUs (AMD EPYC)."]}